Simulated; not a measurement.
{"formula": "CaMoO4", "space_group": "I4_1/a", "property": "relaxed structure and ground state", "method": {"name": "B3LYP", "program": "dft", "in_general": "The crystal is relaxed with density functional theory in a plane-wave PAW code, using B3LYP, a hybrid functional that was fitted to molecules, with a fifth of exact exchange, with spin. DFT starts from a learned potential's guess (PET-MAD or PET-OMat) where that lies near the starting structure, and from the starting structure too where the guess goes far. A few collinear magnetic orders are tried wherever a moment survives, and the relaxation keeps the starting symmetry unless such an order lowers it. All this is at 0 K, for perfectly ordered crystals, without zero-point energy, spin–orbit coupling, a Hubbard U or long-range dispersion forces. Here r²SCAN relaxes each crystal first and searches its magnetic orders. B3LYP then relaxes it again on a coarser k-mesh, and its energy is corrected to the usual mesh by the change that r²SCAN shows between the two. In HSE06, where we tested it, that leaves an error of about 2 meV per atom in an insulator, and up to 20 in a metal. Where both functionals give a crystal no moments and a gap of over 0.15 eV, and r²SCAN shows that the coarser mesh displaces its structure, that is corrected in the same way."}, "structure": {"origin_choice": 2, "cell": {"a": 5.286, "c": 11.585}, "sites": [["Ca", "4a", 0, 0.25, 0.125], ["Mo", "4b", 0, 0.25, 0.625], ["O", "16f", 0.1444, 0.0078, 0.7081]], "relaxed_in": "B3LYP", "starting_structure": "a measured one from the Crystallography Open Database", "before_relaxation": {"space_group": "I4_1/a", "origin_choice": 2, "cell": {"a": 5.224, "c": 11.428}, "sites": [["Ca", "4a", 0, 0.25, 0.125], ["Mo", "4b", 0, 0.25, 0.625], ["O", "16f", 0.1481, 0.0066, 0.7094]]}}, "values": {"volume_Å3_per_atom": 13.49, "density_g_per_cm3": 4.1, "formation_energy_eV_per_atom": -2.763, "band_gap_eV": 5.29, "least_direct_gap_eV": 5.29, "magnetic_order": "none"}, "measured": ["Measured at 298 K: a = 5.224 Å and c = 11.428 Å (Murai et al., Journal of Mineralogical and Petrological Sciences, 2023; COD 1570754). The relaxed volume is 3.8% larger. In the measured cell, the relaxed fractional coordinates put every atom within 0.03 Å of its measured place."], "notes_on_the_results": {"notes": ["Relaxed CaMoO₄: space group I4_1/a, 12 atoms in the primitive cell, 13.49 Å³ per atom, 4.10 g/cm³", "Neighbours: Ca has 8 O (4 at 2.49 and 4 at 2.51 Å) [CaO₈ triangular dodecahedron]. Mo has 4 O at 1.77 Å [MoO₄ tetrahedron, angles 107 to 114°]. O has 1 Mo at 1.77 Å and 2 Ca at 2.49 and 2.51 Å. The shortest Ca–Mo distance is 3.74 Å, Ca–Ca 3.92 Å and Mo–Mo 3.92 Å.", "Formation energy: −2.763 eV per atom, from fcc Ca (space group Fm-3m), bcc Mo (space group Im-3m) and O₂ molecules.", "Magnetism: no moments.", "r²SCAN had relaxed the crystal to 12.95 Å³ per atom.", "Band gap (B3LYP): 5.29 eV, direct, at Γ. On this structure r²SCAN's gap is 3.89 eV, and direct."]}, "run_times": {"this_calculation": ["r²SCAN single point, 4 runs (12 atoms): from 7 s to 20 s (both of those: 245 k-points) on 4 vCPUs (Intel Xeon), summing to 49 s.", "r²SCAN relaxation (12 atoms, 75 k-points, 5 steps): 17 s on 4 vCPUs (Intel Xeon).", "B3LYP relaxation (12 atoms, 3×3×3 k-mesh, 5 steps): 87 s on 16 vCPUs (Intel Xeon).", "r²SCAN single point with band energies, 2 runs (12 atoms, 75 k-points): 9 s (bands at 80 k-points) and 14 s (bands at 3 k-points) on 4 vCPUs (Intel Xeon).", "B3LYP single point (12 atoms, 32 k-points): 8 s on 16 vCPUs (Intel Xeon).", "Together these used 31 vCPU-minutes."]}}